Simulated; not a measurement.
{"formula": "VNiSb", "space_group": "P4/nmm", "property": "plasma frequency and Fermi velocity", "method": {"name": "r²SCAN", "program": "The DFT code and BoltzTraP2 26.3.1", "known_error": "In our tests on 28 metals, its plasma frequencies missed the measured ones by 13% in the median and were mostly too high, most of all in the magnets Fe and FeSn, at 1.7 and 2.6 times the measured."}, "notes": ["BoltzTraP2 interpolated the bands from 126 irreducible k-points. The sums over the Fermi surface are at 300 K, without spin–orbit coupling. The plasma frequency is Drude's, unscreened. All electrons are taken to have one mean free path λ, which isn't calculated. Correlations that make electrons heavier are left out.", "These are the figures of the magnetic order that is given, and can change much with that order.", "The remaining notes are on the crystal's structure and ground state.", "r²SCAN can give a metal moments that are too large, or that the real one lacks, and can choose the wrong order."], "values": {"plasma_frequency_eV": 4.71, "rms_fermi_velocity_1e5_m_per_s": 5.01, "resistivity_times_mean_free_path_1e-16_ohm_m2": 12.2, "lowest_plasma_frequency_eV": 2.51, "highest_plasma_frequency_eV": 5.48, "resistivity_times_mean_free_path_along_best_axis_1e-16_ohm_m2": 9.05, "resistivity_times_mean_free_path_along_worst_axis_1e-16_ohm_m2": 40.0}, "structure": {"origin_choice": 2, "cell": {"a": 3.774, "c": 6.558}, "sites": [["V", "2a", 0.75, 0.25, 0], ["Ni", "2c", 0.25, 0.25, 0.2831], ["Sb", "2c", 0.25, 0.25, 0.6797]], "relaxed_in": "r²SCAN", "starting_structure": "a calculated one from the Alexandria database"}, "ground_state": {"method": "r²SCAN", "program": "dft", "energy_above_hull_meV_per_atom": 6, "magnetic_order": "antiferromagnetic"}, "notes_on_the_results": {"notes": ["The plasma frequency is 5.48 eV in the ab plane and 2.51 along c, with a root mean square of 4.71. On their own k-mesh, these sums have 0.53 states per eV and atom at the Fermi level.", "The resistivity times λ is 9.05 × 10⁻¹⁶ Ω m² in the ab plane and 40.0 along c, with a harmonic mean of 12.2."]}, "run_times": {"this_property": ["r²SCAN single point with band energies, 3 runs (12 atoms, 486 k-points, spin-polarised): from 20 s (bands at 56 k-points) to 51 s (bands at 320 k-points) on 16 vCPUs (AMD EPYC), summing to 1.7 min.", "BoltzTraP2, band interpolation and Boltzmann transport, 2 runs (12 atoms, 20 bands): 5 s (56 irreducible k-points) and 6 s (126 irreducible k-points) on 4 vCPUs (AMD EPYC).", "Together these used 28 vCPU-minutes."]}}